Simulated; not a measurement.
{"formula": "NaCl", "space_group": "Fm-3m", "property": "the gap's shift by zero-point motion and by warming, and its slope", "method": {"name": "the gap with temperature, starting from the crystal as relaxed in r²SCAN", "program": "VASP 6.6.1; our DFT code; the learned potential PET-OMAD; the learned potential PET-MAD", "settings": {"functional": "r2SCAN"}, "run_in": "r²SCAN", "by_quantity": ["band gap: r²SCAN's gap plus its shift to 300 K, by r²SCAN's harmonic phonons, and in part a learned potential's expansion of a structure that it relaxed and DFT didn't", "slope of the gap with temperature, zero-point shift of the gap: r²SCAN's harmonic phonons, and in part a learned potential's expansion of a structure that it relaxed and DFT didn't"], "in_general": "Second-order perturbation theory (Allen, Heine and Cardona, non-adiabatic) shifts the ground state's band edges by PBEsol's or r²SCAN's harmonic phonons, corrected for long polar waves. Thermal expansion comes from a learned potential, which relaxes the crystal itself, and its effect from the ground state's method. Anharmonicity, spin–orbit coupling and excitons are omitted. PBE's zero-point shifts mostly lie within 25% of measured ones (Miglio and others, 2020), and slopes are usually too gentle. A run that names no functional takes r²SCAN where the tool allows that for the crystal, and otherwise PBEsol. In our tests on 15 crystals, r²SCAN's zero-point shifts were 40% over measured ones at the median. PBEsol's shifts are ABINIT's or Quantum ESPRESSO 7.5's, with our own pseudopotentials. r²SCAN's are VASP's, from displaced supercells. Our scripts join the sums and work out α, the expansion, supercells' force constants and, outside ABINIT, the longest waves."}, "caution": "Some of these results are doubtful; see the notes after them.", "values": {"zero-point_shift_of_the_gap_with_r²SCAN's_phonons_in_meV": -420, "shift_of_the_gap_at_300_K_from_the_static_crystal's_with_r²SCAN's_phonons_in_meV": -801, "change_of_the_gap_with_temperature_near_300_K_with_r²SCAN's_phonons_in_meV/K": -1.893, "change_of_the_gap_with_temperature_near_300_K_at_a_fixed_lattice_with_r²SCAN's_phonons_in_meV/K": -1.426, "zero-point_shift_of_the_gap_at_a_fixed_lattice_with_r²SCAN's_phonons_in_meV": -364, "shift_of_the_gap_at_300_K_at_a_fixed_lattice_with_r²SCAN's_phonons_in_meV": -639, "band_gap_at_300_K_with_r²SCAN's_phonons_in_eV": 5.17, "Fröhlich_coupling_α_of_the_more_strongly_coupled_carrier_with_r²SCAN's_phonons": 7.5}, "structure": {"cell": {"a": 5.606}, "sites": [["Na", "4a", 0, 0, 0], ["Cl", "4b", 0.5, 0.5, 0.5]], "relaxed_in": "r²SCAN", "starting_structure": "a measured one from the Crystallography Open Database"}, "notes_on_the_results": {"notes": ["The gap with temperature, by the non-adiabatic theory of Allen, Heine and Cardona in VASP, with r²SCAN's electrons and harmonic phonons in the ground state's own cell. Between the ground state's band edges this calculation has a gap of 6.00 eV.", "At a fixed lattice, zero-point motion moves the valence edge (at Γ) by +241 meV and the conduction edge (at Γ) by −123, and so the gap by −364. At 300 K these are +400, −239 and −639 meV.", "For comparison, the long-range field of polar phonons alone would bind a hole by 246 meV (α = 7.5, with ⟨√m⟩² = 2.5 electron masses), and an electron by 98 meV (α = 3, with ⟨√m⟩² = 0.41 electron masses). That is Fröhlich's αħω, with ε∞ = 2.4, ε₀ = 5.5 and a mean polar phonon of 33 meV. The Born charges and ε∞ are by perturbation theory in our DFT code, with r²SCAN.", "The phonons' mean energy is 19 meV. The atoms' root mean square displacements along one axis at 0 and 300 K are, in pm: Na 7.1 and 13.8; Cl 6.2 and 13.0.", "The thermal expansion is by the quasi-harmonic approximation to first order, in the learned potential PET-OMAD, on a structure that the potential relaxed and DFT didn't. Put on the ground state's own cell, it changes the volume by +1.34% at 0 K and +4.02% at 300 K. In r²SCAN that moves the gap by −56 and −163 meV, with a slope of −0.467 meV/K near 300 K. A second learned potential, PET-MAD, gives its own expansion, likewise of a structure that it relaxed, by which the gap in r²SCAN moves by −56 and −159 meV, with a slope of −0.456 meV/K. Such potentials' expansions are typically 10 to 20% off measurement.", "In all, the gap lies −420 meV from the static crystal's at 0 K, and −801 meV at 300 K. Near 300 K it changes by −1.893 meV/K: −1.426 by vibrations and −0.467 by expansion. With r²SCAN's static gap of 5.97 eV, that leaves 5.17 eV at 300 K.", "The phonons were calculated in one supercell, of 54 atoms and with one wave vector for its electrons, and interpolated to a mesh of 28×28×28, with a correction for longer polar waves. Halving that mesh moves the shifts at 0 and 300 K by 25 and 7 meV, and the slope by 0.18 meV/K. A hole couples so strongly that it may well trap itself, which this theory leaves out. The sum's broadening, of 20 meV, makes the polar phonons' part of the slope a tenth or two too steep."], "on_the_method": {"caveats": ["A hole couples so strongly that it may well trap itself, which this theory leaves out.", "A second learned potential, PET-MAD, gives its own expansion, likewise of a structure that it relaxed, by which the gap in r²SCAN moves by −56 and −159 meV, with a slope of −0.456 meV/K. Such potentials' expansions are typically 10 to 20% off measurement."]}}, "run_times": {"this_calculation": ["Our DFT code, r²SCAN single point, 8 runs (2 atoms): from 1 s (6×6×6 k-mesh) to 1 s (1,024 k-points) on 4 vCPUs (Intel Xeon), summing to 8 s.", "Our DFT code, r²SCAN DFPT permittivity and Born charges with their ground state (2 atoms, 6×6×6 k-mesh): 7 s on 4 vCPUs (Intel Xeon).", "The learned potential PET-OMAD, relaxation, and quasi-harmonic phonons in supercells (2-atom unit cell): 33 s on 4 vCPUs (AMD EPYC).", "Our DFT code, r²SCAN single point with band energies, 7 runs (2 atoms, 6×6×6 k-mesh, bands at 32 k-points): 1 to 2 s each on 4 vCPUs (Intel Xeon), summing to 13 s.", "The learned potential PET-MAD, relaxation, and quasi-harmonic phonons in supercells (2-atom unit cell): 42 s on 4 vCPUs (AMD EPYC)."]}}